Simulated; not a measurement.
{"formula": "Cu2GeS3", "space_group": "Cmc2_1", "property": "infrared spectrum", "method": {"name": "r²SCAN, from the harmonic vibrations at Γ and the Born charges", "program": "dft", "known_error": "In our tests of r²SCAN on 200 measured infrared and Raman lines of 41 crystals, half of the frequencies were within 1.6% and nine in ten within 7%, soft ones worst, but no intensity was compared with a measurement."}, "notes": ["By symmetry, the optical modes are 8A2, seen in Raman spectra alone; and 9A1 + 7B1 + 9B2, seen in both Raman and infrared spectra.", "Only a few kinds of bond are examined in naming a mode's motion, so it may also stretch others.", "The lines are at their harmonic, transverse frequencies. Stability away from Γ wasn't calculated. Intensities are areas, averaged over directions and for a mole of the formula as it's written. A relative one has the largest as 100, and is null where symmetry forbids the line. Brackets give the direction of the field that is absorbed. Only the main shares of the kinetic energy are given.", "The remaining notes are on the crystal's structure and ground state.", "r²SCAN puts Cu's and Ag's filled d levels too high, so such a compound's gap is typically 0.6 to 1.1 eV too narrow, and can close."], "caution": "Some of these results are doubtful; see the notes after them.", "structure": {"cell": {"a": 11.091, "b": 6.436, "c": 6.15}, "sites": [["Cu", "8b", 0.1643, 0.1651, 0], ["Ge", "4a", 0, 0.3259, 0.476], ["S", "4a", 0, 0.333, 0.8579], ["S", "8b", 0.1668, 0.1692, 0.3702]], "relaxed_in": "r²SCAN", "starting_structure": "a calculated one from the Open Quantum Materials Database"}, "values": {"infrared_active_lines": 25, "strongest_line_cm-1": 404, "its_intensity_km_per_mol": 242, "total_intensity_km_per_mol": 1227, "highest_polar_longitudinal_frequency_cm-1": 418, "lines": [{"frequency_cm-1": 64, "symmetry": "A2", "relative_intensity": null, "raman_active": true, "kinetic_energy": "Cu 65%, S 22%"}, {"frequency_cm-1": 68, "symmetry": "A1 (∥ c)", "relative_intensity": 0, "raman_active": true, "kinetic_energy": "Cu 63%, S 23%"}, {"frequency_cm-1": 86, "symmetry": "A2", "relative_intensity": null, "raman_active": true, "kinetic_energy": "Cu 86%"}, {"frequency_cm-1": 87, "symmetry": "B1 (∥ a)", "relative_intensity": 0, "raman_active": true, "kinetic_energy": "Cu 86%"}, {"frequency_cm-1": 97, "symmetry": "B2 (∥ b)", "relative_intensity": 0, "raman_active": true, "kinetic_energy": "Cu 77%"}, {"frequency_cm-1": 102, "symmetry": "A1 (∥ c)", "relative_intensity": 0, "raman_active": true, "kinetic_energy": "Cu 78%"}, {"frequency_cm-1": 104, "symmetry": "A2", "relative_intensity": null, "raman_active": true, "kinetic_energy": "Cu 62%, Ge 24%"}, {"frequency_cm-1": 107, "symmetry": "B1 (∥ a)", "relative_intensity": 0, "raman_active": true, "kinetic_energy": "Cu 74%, Ge 16%"}, {"frequency_cm-1": 113, "symmetry": "B2 (∥ b)", "relative_intensity": 0, "raman_active": true, "kinetic_energy": "Cu 61%, Ge 26%"}, {"frequency_cm-1": 123, "symmetry": "A1 (∥ c)", "relative_intensity": 1, "raman_active": true, "kinetic_energy": "Ge 54%, Cu 35%"}, {"frequency_cm-1": 149, "symmetry": "B2 (∥ b)", "relative_intensity": 0, "raman_active": true, "kinetic_energy": "Cu 73%, Ge 19%"}, {"frequency_cm-1": 152, "symmetry": "B1 (∥ a)", "relative_intensity": 0, "raman_active": true, "kinetic_energy": "Cu 69%, Ge 20%"}, {"frequency_cm-1": 157, "symmetry": "A2", "relative_intensity": null, "raman_active": true, "kinetic_energy": "Cu 57%, Ge 29%"}, {"frequency_cm-1": 158, "symmetry": "A1 (∥ c)", "relative_intensity": 3, "raman_active": true, "kinetic_energy": "Cu 47%, Ge 40%"}, {"frequency_cm-1": 180, "symmetry": "B2 (∥ b)", "relative_intensity": 0, "raman_active": true, "kinetic_energy": "Ge 61%, Cu 25%"}, {"frequency_cm-1": 248, "symmetry": "A2", "relative_intensity": null, "raman_active": true, "kinetic_energy": "S 87%", "motion": "stretches Cu–S"}, {"frequency_cm-1": 250, "symmetry": "A1 (∥ c)", "relative_intensity": 100, "raman_active": true, "kinetic_energy": "S 70%, Cu 20%", "motion": "stretches Cu–S"}, {"frequency_cm-1": 256, "symmetry": "B1 (∥ a)", "relative_intensity": 23, "raman_active": true, "kinetic_energy": "S 79%", "motion": "stretches Cu–S"}, {"frequency_cm-1": 260, "symmetry": "B2 (∥ b)", "relative_intensity": 37, "raman_active": true, "kinetic_energy": "S 75%", "motion": "stretches Cu–S"}, {"frequency_cm-1": 268, "symmetry": "B1 (∥ a)", "relative_intensity": 6, "raman_active": true, "kinetic_energy": "S 97%", "motion": "stretches Cu–S"}, {"frequency_cm-1": 270, "symmetry": "A2", "relative_intensity": null, "raman_active": true, "kinetic_energy": "S 95%", "motion": "stretches Cu–S"}, {"frequency_cm-1": 275, "symmetry": "A1 (∥ c)", "relative_intensity": 14, "raman_active": true, "kinetic_energy": "S 78%", "motion": "stretches Cu–S"}, {"frequency_cm-1": 286, "symmetry": "B2 (∥ b)", "relative_intensity": 36, "raman_active": true, "kinetic_energy": "S 90%", "motion": "stretches Ge–S and Cu–S"}, {"frequency_cm-1": 287, "symmetry": "A2", "relative_intensity": null, "raman_active": true, "kinetic_energy": "S 85%", "motion": "stretches Cu–S"}, {"frequency_cm-1": 289, "symmetry": "B1 (∥ a)", "relative_intensity": 2, "raman_active": true, "kinetic_energy": "S 86%", "motion": "stretches Cu–S"}, {"frequency_cm-1": 294, "symmetry": "A1 (∥ c)", "relative_intensity": 5, "raman_active": true, "kinetic_energy": "S 93%", "motion": "stretches Cu–S and Ge–S"}, {"frequency_cm-1": 319, "symmetry": "A1 (∥ c)", "relative_intensity": 77, "raman_active": true, "kinetic_energy": "S 89%", "motion": "stretches Ge–S"}, {"frequency_cm-1": 320, "symmetry": "B2 (∥ b)", "relative_intensity": 5, "raman_active": true, "kinetic_energy": "S 96%", "motion": "stretches Cu–S"}, {"frequency_cm-1": 331, "symmetry": "B2 (∥ b)", "relative_intensity": 36, "raman_active": true, "kinetic_energy": "S 79%, Ge 20%", "motion": "stretches Ge–S"}, {"frequency_cm-1": 370, "symmetry": "B2 (∥ b)", "relative_intensity": 52, "raman_active": true, "kinetic_energy": "S 82%, Ge 18%", "motion": "stretches Ge–S"}, {"frequency_cm-1": 386, "symmetry": "A1 (∥ c)", "relative_intensity": 10, "raman_active": true, "kinetic_energy": "S 81%, Ge 18%", "motion": "stretches Ge–S"}, {"frequency_cm-1": 400, "symmetry": "A2", "relative_intensity": null, "raman_active": true, "kinetic_energy": "S 69%, Ge 31%", "motion": "stretches Ge–S"}, {"frequency_cm-1": 404, "symmetry": "B1 (∥ a)", "relative_intensity": 100, "raman_active": true, "kinetic_energy": "S 71%, Ge 29%", "motion": "stretches Ge–S"}]}, "ground_state": {"method": "r²SCAN", "program": "dft", "energy_above_hull_meV_per_atom": 16, "magnetic_order": "none"}, "notes_on_the_results": {"notes": ["The second strongest line, at 250 cm⁻¹, is 100% as strong as the strongest, so a small error could make them change places.", "The Born charges, as means over directions and each element's atoms, are 0.63 for Cu, 3.05 for Ge and −1.43 for S. A line's dipole needn't follow from the mean Born charges, since their principal values run from −3.72 to −0.65 for S.", "The remaining notes are on the crystal's structure and ground state.", "Another structure of this formula, one from the Materials Project in space group Cc, lies 7 meV per atom below the crystal."]}, "run_times": {"this_property": ["r²SCAN DFPT Γ-point phonons, permittivity and Born charges with their ground state (12 atoms, 180 k-points, 576-point k-mesh for the density and further k-points of its own for the field's response): 2.6 min on 16 vCPUs (AMD EPYC)."]}}